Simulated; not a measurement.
{"film": "CuAl2", "face": "θ-CuAl₂(001)", "precursor": "[Cu(iPr-amd)]2", "co_reactants": ["Al(CH3)3"], "abbreviations": {"HiPr-amd": "N,N'-diisopropylacetamidine, C8H18N2", "iPr-amd": "N,N'-diisopropylacetamidinate, C8H17N2"}, "about": "A calculated cycle of thermal atomic layer deposition (ALD), in growth on one face of the film itself, so it says nothing of nucleation on another material. Its values are calculated, and use a measurement only where they say so. The precursor and the process may never have been tried, and volatility wasn't calculated. * marks an adsorbed species, (g) a gas and (s) a solid. Formulas show which atoms are joined, and no multiple bonds.", "caveat": "In rev-vdW-DF2's tests of this slab with Cl, CO and an adatom, a finer k-mesh than the energies' moved an energy of adsorption by up to 0.07 eV (5.8%), a wider cell (where the site was the same) by 0.02 eV (1.8%), and more held layers by 0.10 eV (8.0%), where the percentages are of those energies' mean size. The film is taken to be this form of the crystal, though it may grow in another, or be amorphous.", "series": ["Thermal ALD on θ-CuAl₂(001) with Al(CH3)3, in which the metal's precursor changes", "Thermal ALD on θ-CuAl₂(001) from [Cu(iPr-amd)]2, in which the co-reactant changes", "Thermal ALD from [Cu(iPr-amd)]2 and Al(CH3)3, in which the film or its face changes"], "conditions": "[Cu(iPr-amd)]2 at 10 Pa for 2 s, then Al(CH3)3 at 100 Pa for 10 s, each followed by 5 s in vacuum. Single Cu(iPr-amd) units are in equilibrium with larger molecules, which are taken to land as such units with no barrier. Single Al(CH3)3 units are in equilibrium with larger molecules, which are taken to land as such units with no barrier.", "method": {"slab": "The slab was cut from the crystal at rev-vdW-DF2's lattice (a = 6.044, c = 4.870 Å), and is 7.1 Å thick, with its lowest 55% of atoms held and Al outermost. In rev-vdW-DF2 it had the lowest surface energy of 29 endings of 9 low-index faces that aren't polar, each in its smallest cell, at chemical potentials midway between those of the film's equilibria with its two neighbouring solids.", "dft": "Plane-wave PAW DFT in our DFT code. Each adsorbed fragment and each step was calculated alone on a slab about 11 to 14 Å wide. Learned potentials proposed poses and paths, and rev-vdW-DF2 gave the structures and the adsorbates' harmonic vibrations. r²SCAN+rVV10, optB88-vdW and RPBE are single points on those. optB88-vdW is close kin to rev-vdW-DF2, so their agreement shows little. RPBE has no dispersion, and can leave a molecule unbound on those structures, which acts as a false barrier to its landing, so its kinetics means little for bulky precursors.", "network": "The steps were listed by rule: the loss of each ligand, the scissions of small fragments, chosen transfers of H and of ligands, and the ways to volatile products. A step outside that list may be faster. A metal complex or silane that any of our cycles doses is taken only in the pose in which it lands, even where a step makes it on the face. Some have a form that is lower by 0.2 to about 2 eV, so such a step can be far too slow. A larger ligand breaks down only by the one or two routes that a rough search with the learned potential PET-MAD found easiest, and takes H in one order. That choice matters: for one Ru precursor, adding other cycles' carbon fragments cut the growth 7 to 600 times, and the precursor's own deposition thousands of times. The co-reactant by itself runs on all this cycle's steps, which depend on the precursor's ligands, so its own deposit, and whether growth counts as self-limited, can differ greatly between cycles on one face.", "rates": "Harmonic transition-state theory, on the adsorbates' own modes less a saddle's lowest, with those under 50 cm⁻¹ raised to that, and ideal gases with their full entropy. There's no tunnelling, and equivalent paths count once. Diffusion and a molecule's landing in its adsorbed state are assumed to have no barrier. An atom joins or leaves a solid, with no barrier, as a bare adatom. On a flat face a lone one usually lies well above the solid, so the last ligand may leave more easily at a real step or island. A metal atom can also do so with one of the face's O, as at a kink, and in a further run with one halogen. Either can give etching, which may or may not be real. Where DFT's layers of a compound film's own elements, or of Al or Zn, gather into islands, atoms also pass straight between those and the solids, which can speed etching as well as growth, though a step's values are a lone adatom's. Other atoms first have to leave theirs.", "simulation": "Our own mean-field rate equations, with 15 sites a nm² and nothing fitted to measurements, ran from the clean face for up to 100 cycles. Residues can go on building up for thousands, so even a growth that isn't marked as still changing may later fall, or stop. By-products never return, one with a metal, Si or B but no C or H leaves no faster than its vapour pressure in that functional allows (where it isn't also a reactant, and the calculated solids and 100 Pa of O2 can make it up; RPBE's is often many powers of ten above the others', and can give false etching), and the face keeps its structure. In a cycle, residues stay on top and block the face, and a solid that their chemical potentials favour is only noted. The precursor was also run by itself, on the steps that all its cycles on this face share, and once more with its metal's carbides, nitrides, oxides and phosphides free to grow and one atomic layer of the film within reach. Any carbon of its own can also become graphite, with no barrier, in a third such run, and in no other. In those three its own O, and its N except on a nitride, are crowded as its other fragments are. No other solid has a surface of its own, so the model can miss the growth of an oxide that ends a real window. The cycles ended sooner only where they repeated exactly, or were very slow to integrate. Any others are marked as still changing if their deposit varied by over 5% plus 0.005 atoms a nm² in the last 30, unless they swing. A swing's mean can depend on the time steps. The metal and each calculated compound of the film's two elements can grow, with no barrier to nucleation or to mixing, though a bare metal atom reaches a compound only through its pure solid, and one atomic layer of the earlier film can react in each cycle, or in the whole of a reactant's run by itself. Many windows rest on that depth. Bare foreign adatoms that are under 1e-20 a site name no solid, unless the face also holds islands of them, or bare carbon chains.", "crowding": "A fragment's binding weakens as in DFT's layers of it, or of one with the same two or more atoms other than H, and steeply beyond the densest, which a small cell can make too sharp for a large ligand. Any other, and NH3, is raised by the layer's spreading pressure times its van der Waals footprint, and if it's volatile by at most its binding. Any attraction in DFT's layers is left out, unless single atoms gather into islands. A gas with a calculated vapour pressure counts as volatile above 1e-4 Pa, a sharp switch that can itself start or stop the growth. Only this cycle's own layers lend their curves, so another cycle on this face may crowd the same fragment differently. A molecule that may lie on top of the layer takes almost no room, so one that evaporates slowly can pile up past a layer. A metal complex's saddle is raised as its reactants are, and any other by the mean of its two sides. There are no hydrogen bonds between unlike species, so NH3 and H2O are hindered too much. In 5678 of our rev-vdW-DF2 calculations of a fragment or a saddle in a layer of another, made after this rule was chosen, the mean rise was 0.52 eV, and 0.80 eV by this rule, whose mean error was 0.50 eV (77% of the rises' mean size). 40% of those layers were of O, CO, Cl or F, and 75% on pure metals. A full layer can jam, since a step's products need their whole size in it, which can give a false lack of growth. Growth can be very sensitive to those sizes: making one residue 7% smaller cut one cycle's a hundredfold, and giving fragments that differ only in H their own sizes, in place of one, moved some onsets by over 200 K, in several functionals alike. The model also assumes that H crowds only H, that bare metal atoms crowd only each other, that a co-reactant's own O, N, halogen, Si, B, Al or Zn species crowd only each other (but for O beside a halide or oxide precursor), and that all the rest crowd each other. In DFT's layers those groups do crowd each other. The assumption stands in for a real layer's defects and for reactions on top of it, so the groups' amounts can add up to more than a real face holds. One further run has a single group. Where a layer was calculated in two cells, and its lone fragment binds more strongly in the wider one than in the narrower, that gain is left out, as is any smaller repulsion."}, "checks_against_measurements": ["This model missed our pass mark against published processes (70% of each outcome right, and temperatures within 50 K, better than guessing their median and 75% in order). So did an earlier version, whose cases guided its changes. It ran at its own doses, on flat faces, and is fitted to no case, but wasn't built blind to any. Growth counted, self-limited or not, at any temperature that the paper tried, unless one foreign solid stayed favoured. The figures are rev-vdW-DF2's. Its new cases are too few for a pass. Of 6 processes that grew the metal, it grew it in 3, but all of those are just old cases with one more dose. In 6 that grew an oxide or a nitride, it grew no metal, but nothing else either. For 7 precursors, its temperatures of decomposition were a mean 219 K from the published ones (42% of the absolute temperature; +162 K with its sign), or 120 K (23%; +40 K) if their carbon can become graphite, against 85 K for guessing their median. Many of the published ones are only upper bounds, and one is disputed. On the old cases, which are no test of the changes, it grew the metal in 19 of the 24 that did (RPBE in 4, and rev-vdW-DF2 in 2 if every adsorbate crowds every other), and wrongly in 3 of the 11 that didn't. It was off by 78 K (16%; +58 K) in 18 lowest reported temperatures of growth, against 47 K for guessing, and by 267 K (50%; +255 K) in 8 of decomposition, or 126 K (24%; +37 K) with graphite, against 86 K. Temperatures outside 50 to 650 °C count as those ends, and without graphite 9 of the 15 precursors didn't decompose below 650 °C. Most of the processes that grew the metal burn the ligands of Ru, Rh or Ir, and none confirms the model's growth from a chloride, or of a silicide or an aluminide.", "Against the tabulated enthalpies of 26 whole reactions of 12 precursors (halides, carbonyls and RuO₄), for each molecule of precursor, the mean absolute error was 1.57 eV (47% of the mean size) in rev-vdW-DF2, 1.59 (47%) in r²SCAN+rVV10, 1.94 (57%) in optB88-vdW and 1.76 (52%) in RPBE. Every one was too far uphill in every method, so the methods' spread doesn't show this error. VASP repeated three of them in all but RPBE, and was a further 0.05 to 0.36 eV uphill (2% to 13% of the error). In rev-vdW-DF2, 93 differences between them of over 0.3 eV (5.1 on average) were 15% off, and 95% had the right sign. So rev-vdW-DF2 missed our pass mark (0.5 eV and 15%). For 3 that burn two precursors' ligands, the mean absolute error was 5.53 eV (8.9% of the mean size) in rev-vdW-DF2, 4.46 (7.1%) in r²SCAN+rVV10, 5.67 (9.1%) in optB88-vdW and 4.88 (7.8%) in RPBE. So rev-vdW-DF2 missed our pass mark (the same).", "Against 15 barriers of small molecules on Ru, Rh, Ir and NiAl, derived from measurements (three are those of functionals that match molecular beams, one of them RPBE), the mean absolute error was 0.41 eV (46% of the mean size) in rev-vdW-DF2, 0.50 (55%) in r²SCAN+rVV10, 0.35 (39%) in optB88-vdW and 0.16 (18%) in RPBE. On average rev-vdW-DF2 put the 7 from the gas 0.56 eV (77%) too low, the 5 splittings on the surface 0.29 eV (31%) too low and the 3 recombinations 0.28 eV (22%) too high. In rev-vdW-DF2, 29 differences between them of over 0.2 eV (0.87 on average) were 58% off, and 86% had the right sign. So rev-vdW-DF2 missed our pass mark (0.2 eV and 25%, with differences under 50% off and 85% right in sign). RPBE met it. Trends between faces are barely tested. No measured case had a halogen, a precursor or a large ligand, or was on Mo or a silicide.", "Against 9 binding energies of H, O and small molecules on Ru, Rh and Ir, derived from measurements, the mean absolute error was 0.33 eV (29% of the mean size) in rev-vdW-DF2, 0.49 (43%) in r²SCAN+rVV10, 0.33 (29%) in optB88-vdW and 0.29 (25%) in RPBE. In rev-vdW-DF2, all of them were too strong. RPBE's error is mostly that of NH₃ and two alkanes, which it binds too weakly or not at all. In rev-vdW-DF2, 7 differences between them of over 0.2 eV (0.61 on average) were 25% off, and 100% had the right sign. So rev-vdW-DF2 missed our pass mark (0.2 eV and 25%, with differences under 50% off and 85% right in sign). Trends between faces are barely tested. No measured case had a halogen, a precursor or a large ligand, or was on Mo or a compound."], "this_network": {"fragments": 72, "steps": {"with a saddle": 103, "with no saddle on their lowest proposed path": 1}, "layers": 15}, "how_steps_are_given": "Each functional's list is the reaction energy and the barrier (electronic, in eV), and log10 of the rate constant per second at 200, 300 and 400 °C. All are for the bare face, and count from reactants that lie apart, so crowding changes them. A rate is the constant times each reactant's coverage, and a landing's is for one site at its dose's pressure. The bonds and the prefactor are rev-vdW-DF2's, and the prefactor goes with the electronic barrier at 300 °C. The lists of fastest steps rank only scissions, chosen transfers and desorption, and not additions or most other reverse steps, which may be faster.", "cycle": {"simulation": "rev-vdW-DF2's at 400 °C", "outcome": "the cycles deposit an excess of the co-reactant's metal, with solid AlN favoured; the co-reactant by itself, from the clean face, goes on depositing its own metal", "route": "A closed route for one unit of film, which doesn't run at any useful rate. It's pieced together from the commonest steps in any of that simulation's cycles, with a preference for taking up a co-reactant and for ordinary by-products.", "net": {"reaction": "1/2 [Cu(iPr-amd)]2(g) + 3 Al(CH3)3(g) → CuAl2(s) + Al(iPr-amd)(CH3)2(g) + 7/4 C2H4(g) + 7/2 CH4(g)", "electronic energy, and free energy at 200, 300 and 400 °C with each gas at 1 bar, in eV": {"rev-vdW-DF2": [-3.11, -4.08, -4.29, -4.49], "r²SCAN+rVV10": [-3.21, -4.18, -4.39, -4.59], "optB88-vdW": [-2.79, -3.76, -3.97, -4.17], "RPBE": [-3.03, -4.0, -4.21, -4.41]}, "agreement": "The functionals agree on the sign at 300 °C, where they differ by up to 0.42 eV, or 10% of its mean size.", "by_other_methods": {"about": "Enthalpy at 298 K, partly from measurement. The gases and the solid's free atoms are in each method, in Gaussians, with rev-vdW-DF2's vibrations. The atoms condense by their elements' measured enthalpies of sublimation (CRC Handbook, 2000), and a compound forms from its elements in rev-vdW-DF2. It has no spin–orbit coupling, whose lowering of a heavy atom would put deposition further downhill. No rate or simulation uses it. Against the tabulated enthalpies of 12 reductions of gaseous halides and oxides by H₂, the mean absolute error was 0.46 eV (20% of the mean size) in ωB97M-V, 0.55 (23%) in ωB97M(2) and 0.35 (15%) in CCSD(T). So ωB97M-V missed our pass mark (0.5 eV and 15%). On the 26 reactions by which the slabs' methods were checked, the mean absolute error was 0.72 eV (21% of the mean size) in ωB97M-V, 0.85 (25%) in ωB97M(2) and 0.32 (9.4%) in CCSD(T). On the 3 that burn ligands, the mean absolute error was 1.68 eV (2.7% of the mean size) in ωB97M-V, 1.68 (2.7%) in ωB97M(2) and 0.32 (2.1%) in CCSD(T) (on the 1 that gave a value). No scored case had Rh or Ir.", "enthalpy_at_25_°C_eV": {"ωB97M-V": -2.63, "ωB97M(2)": -2.4}}}, "doses": [{"dose": "[Cu(iPr-amd)]2", "sum": "Al(s) + 1/2 [Cu(iPr-amd)]2(g) + 2 Al* + 7/2 CH2* → CuAl2(s) + Al(iPr-amd)* + 7/4 C2H4(g)", "steps": [{"step": "[Cu(iPr-amd)]2(g) → 2 Cu(iPr-amd)*", "times": "1/2", "rev-vdW-DF2": [-4.23, 0.0, 3.6, 3.6, 3.5], "r²SCAN+rVV10": [-4.42, 0.0, 3.6, 3.6, 3.5], "optB88-vdW": [-4.39, 0.0, 3.6, 3.6, 3.5], "RPBE": [-2.21, 0.0, 3.6, 3.6, 3.5]}, {"step": "Cu(iPr-amd)* → Cu* + iPr-amd*", "rev-vdW-DF2": [-0.09, 0.62, 5.9, 7.0, 7.8], "r²SCAN+rVV10": [-0.16, 0.74, 4.6, 6.0, 6.9], "optB88-vdW": [-0.16, 0.57, 6.4, 7.4, 8.2], "RPBE": [0.02, 0.77, 4.2, 5.7, 6.7], "bonds_at_the_saddle": "Cu–N 2.91 Å", "log10_prefactor": 12.5}, {"step": "CH2* → CH* + H*", "times": "7/2", "rev-vdW-DF2": [0.39, 1.38, 0.3, 2.6, 4.2], "r²SCAN+rVV10": [0.57, 1.6, -2.0, 0.7, 2.6], "optB88-vdW": [0.3, 1.38, 0.3, 2.6, 4.2], "RPBE": [0.38, 1.42, -0.2, 2.2, 3.9], "bonds_at_the_saddle": "C–H 1.60 Å", "log10_prefactor": 14.7}, {"step": "Al(s) → Al*", "reaction_energy_eV": {"rev-vdW-DF2": 0.06, "r²SCAN+rVV10": 0.16, "optB88-vdW": 0.0, "RPBE": 0.04}}, {"step": "Al* + iPr-amd* → Al(iPr-amd)*", "note": "Its lowest proposed path had no saddle. Any further barrier is the height of a pose on that path over the lowest one.", "rev-vdW-DF2": [0.33, 4.9, 6.2, 7.1], "r²SCAN+rVV10": [0.2, 0.77, 4.3, 5.7, 6.7], "optB88-vdW": [0.37, 0.75, 4.5, 5.9, 6.8], "RPBE": [0.84, 0.92, 2.8, 4.4, 5.6], "log10_prefactor": 12.5}, {"step": "2 CH* → C2H2*", "times": "7/4", "rev-vdW-DF2": [0.8, 2.03, -8.3, -4.6, -1.9], "r²SCAN+rVV10": [0.84, 2.12, -9.4, -5.4, -2.6], "optB88-vdW": [0.92, 2.1, -9.1, -5.2, -2.5], "RPBE": [0.84, 2.18, -10.0, -5.9, -3.1], "bonds_at_the_saddle": "C–C 2.19 Å", "log10_prefactor": 13.3}, {"step": "C2H2* + H* → CH2CH*", "times": "7/4", "rev-vdW-DF2": [-0.85, 0.37, 8.9, 9.5, 10.0], "r²SCAN+rVV10": [-0.89, 0.44, 8.1, 8.9, 9.4], "optB88-vdW": [-0.81, 0.36, 9.0, 9.6, 10.1], "RPBE": [-0.85, 0.4, 8.5, 9.2, 9.7], "bonds_at_the_saddle": "C–H 1.82 Å", "log10_prefactor": 12.8}, {"step": "CH2CH* + H* → C2H4*", "times": "7/4", "rev-vdW-DF2": [-0.08, 1.31, -0.6, 1.8, 3.5], "r²SCAN+rVV10": [-0.23, 1.33, -0.9, 1.6, 3.3], "optB88-vdW": [-0.02, 1.39, -1.5, 1.1, 2.9], "RPBE": [-0.15, 1.36, -1.1, 1.4, 3.1], "bonds_at_the_saddle": "C–H 1.79 Å", "log10_prefactor": 13.3}, {"step": "C2H4* → C2H4(g)", "times": "7/4", "rev-vdW-DF2": [1.19, 1.19, 4.5, 6.7, 8.1], "r²SCAN+rVV10": [1.44, 1.44, 1.8, 4.4, 6.2], "optB88-vdW": [1.24, 1.24, 4.0, 6.2, 7.7], "RPBE": [0.69, 0.69, 9.8, 11.0, 11.8], "log10_prefactor": 17.1}, {"step": "Cu* → Cu(s)", "reaction_energy_eV": {"rev-vdW-DF2": -0.4, "r²SCAN+rVV10": -0.4, "optB88-vdW": -0.36, "RPBE": -0.32}}, {"step": "1/2 Cu(s) + Al* → 1/2 CuAl2(s)", "times": "2", "reaction_energy_eV": {"rev-vdW-DF2": -0.31, "r²SCAN+rVV10": -0.4, "optB88-vdW": -0.26, "RPBE": -0.27}}]}, {"dose": "Al(CH3)3", "sum": "Al(iPr-amd)* + 3 Al(CH3)3(g) → Al(s) + Al(iPr-amd)(CH3)2(g) + 2 Al* + 7/2 CH4(g) + 7/2 CH2*", "steps": [{"step": "Al(CH3)3(g) → Al(CH3)3*", "times": "3", "rev-vdW-DF2": [-0.98, 0.0, 5.0, 4.9, 4.9], "r²SCAN+rVV10": [-1.14, 0.0, 5.0, 4.9, 4.9], "optB88-vdW": [-1.03, 0.0, 5.0, 4.9, 4.9], "RPBE": [-0.21, 0.0, 2.3, 2.1, 2.0]}, {"step": "Al(CH3)3* → Al(CH3)2* + CH3*", "times": "3", "rev-vdW-DF2": [-0.06, 0.16, 9.7, 10.0, 10.2], "r²SCAN+rVV10": [-0.05, 0.1, 10.4, 10.6, 10.7], "optB88-vdW": [-0.02, 0.23, 9.0, 9.4, 9.7], "RPBE": [-0.09, 0.29, 8.4, 8.9, 9.3], "bonds_at_the_saddle": "Al–C 2.66 Å", "log10_prefactor": 11.5}, {"step": "Al(CH3)2* → Al(CH3)* + CH3*", "times": "3", "rev-vdW-DF2": [-0.16, 0.08, 12.0, 12.1, 12.2], "r²SCAN+rVV10": [-0.07, 0.15, 11.3, 11.6, 11.8], "optB88-vdW": [-0.19, 0.06, 12.2, 12.3, 12.4], "RPBE": [-0.34, 0.05, 12.3, 12.4, 12.5], "bonds_at_the_saddle": "Al–C 2.68 Å", "log10_prefactor": 12.8}, {"step": "Al(CH3)* → Al* + CH3*", "times": "3", "rev-vdW-DF2": [-0.18, 0.32, 8.5, 9.1, 9.4], "r²SCAN+rVV10": [-0.04, 0.44, 7.2, 8.0, 8.5], "optB88-vdW": [-0.23, 0.31, 8.6, 9.1, 9.5], "RPBE": [-0.16, 0.45, 7.1, 7.9, 8.5], "bonds_at_the_saddle": "Al–C 2.38 Å", "log10_prefactor": 11.9}, {"step": "Al(iPr-amd)* + CH3* → Al(iPr-amd)(CH3)*", "rev-vdW-DF2": [-0.19, 0.51, 7.8, 8.9, 9.6], "r²SCAN+rVV10": [-0.36, 0.49, 8.0, 9.0, 9.7], "optB88-vdW": [-0.18, 0.53, 7.5, 8.7, 9.4], "RPBE": [0.02, 0.02, 11.9, 12.1, 12.2], "bonds_at_the_saddle": "Al–C 2.67 Å", "log10_prefactor": 13.4}, {"step": "Al(iPr-amd)(CH3)* + CH3* → Al(iPr-amd)(CH3)2*", "rev-vdW-DF2": [0.33, 0.65, 5.2, 6.5, 7.4], "r²SCAN+rVV10": [0.38, 0.75, 4.1, 5.6, 6.6], "optB88-vdW": [0.25, 0.66, 5.0, 6.4, 7.3], "RPBE": [0.47, 0.47, 6.8, 7.8, 8.4], "bonds_at_the_saddle": "Al–C 2.56 Å", "log10_prefactor": 12.2}, {"step": "Al(iPr-amd)(CH3)2* → Al(iPr-amd)(CH3)2(g)", "rev-vdW-DF2": [0.99, 0.99, 11.5, 13.1, 13.1], "r²SCAN+rVV10": [1.13, 1.13, 10.0, 12.1, 13.1], "optB88-vdW": [1.17, 1.17, 9.6, 11.7, 13.1], "RPBE": [-1.3, 0.0, 13.0, 13.1, 13.1], "log10_prefactor": 21.8}, {"step": "CH3* → CH2* + H*", "times": "7/2", "rev-vdW-DF2": [-0.02, 1.47, -2.2, 0.3, 2.0], "r²SCAN+rVV10": [-0.15, 1.42, -1.6, 0.7, 2.4], "optB88-vdW": [-0.06, 1.52, -2.7, -0.1, 1.7], "RPBE": [0.11, 1.64, -4.0, -1.2, 0.8], "bonds_at_the_saddle": "C–H 1.74 Å", "log10_prefactor": 13.2}, {"step": "CH3* + H* → CH4*", "times": "7/2", "rev-vdW-DF2": [-0.22, 1.21, -0.1, 2.1, 3.7], "r²SCAN+rVV10": [-0.29, 1.1, 1.1, 3.1, 4.5], "optB88-vdW": [-0.13, 1.36, -1.7, 0.9, 2.6], "RPBE": [-0.35, 1.26, -0.6, 1.7, 3.3], "bonds_at_the_saddle": "C–H 1.48 Å", "log10_prefactor": 12.8}, {"step": "CH4* → CH4(g)", "times": "7/2", "rev-vdW-DF2": [0.12, 0.12, 11.3, 11.4, 11.4], "r²SCAN+rVV10": [0.12, 0.12, 11.3, 11.4, 11.4], "optB88-vdW": [0.15, 0.15, 11.0, 11.1, 11.1], "RPBE": [-0.05, 0.0, 13.0, 12.8, 12.6], "log10_prefactor": 12.4}, {"step": "Al* → Al(s)", "reaction_energy_eV": {"rev-vdW-DF2": -0.06, "r²SCAN+rVV10": -0.16, "optB88-vdW": 0.0, "RPBE": -0.04}}]}]}, "competing_reactions": {"fastest_steps_of_each_reactant_and_ligand": {"Cu(iPr-amd)*": [{"step": "Cu(iPr-amd)* → Cu* + iPr-amd*", "values": "as above"}, {"step": "Cu(iPr-amd)* + H* → Cu* + HiPr-amd*", "note": "Its top is the highest of several saddles.", "rev-vdW-DF2": [0.07, 1.39, -1.6, 1.0, 2.8], "r²SCAN+rVV10": [-0.15, 1.38, -1.5, 1.0, 2.8], "optB88-vdW": [0.08, 1.51, -2.9, -0.1, 1.8], "RPBE": [0.6, 1.48, -2.5, 0.2, 2.1], "bonds_at_the_saddle": "Cu–N 2.03 Å, N–H 1.39 Å", "log10_prefactor": 13.2}, {"step": "Cu(iPr-amd)* → Cu(CH3CH(CH2)NC(CH3)NCH(CH3)CH3)* + H*", "rev-vdW-DF2": [0.21, 1.45, -1.5, 0.9, 2.6], "r²SCAN+rVV10": [0.29, 1.47, -1.6, 0.8, 2.5], "optB88-vdW": [0.12, 1.51, -2.1, 0.4, 2.2], "RPBE": [0.29, 1.59, -3.0, -0.3, 1.5], "bonds_at_the_saddle": "C–H 1.51 Å", "log10_prefactor": 13.7}, {"step": "Cu(iPr-amd)* → Cu(iPr-amd)(g)", "rev-vdW-DF2": [4.31, 4.31, -25.3, -17.5, -12.0], "r²SCAN+rVV10": [4.68, 4.68, -29.1, -20.6, -14.7], "optB88-vdW": [4.43, 4.43, -26.5, -18.5, -12.9], "RPBE": [2.87, 2.87, -9.9, -4.8, -1.2], "log10_prefactor": 20.5}], "Al(CH3)3*": [{"step": "Al(CH3)3* → Al(CH3)2* + CH3*", "values": "as above"}, {"step": "Al(CH3)3* → Al(CH3)3(g)", "rev-vdW-DF2": [0.98, 0.98, 7.4, 9.1, 10.2], "r²SCAN+rVV10": [1.14, 1.14, 5.8, 7.7, 9.1], "optB88-vdW": [1.03, 1.03, 6.9, 8.7, 9.9], "RPBE": [0.21, 0.21, 13.0, 13.1, 13.1], "log10_prefactor": 17.7}], "iPr-amd*": [{"step": "iPr-amd* → CH3CH(CH3)NCCH3* + CH3CH(CH3)N*", "rev-vdW-DF2": [-1.0, 0.38, 9.0, 9.6, 10.0], "r²SCAN+rVV10": [-1.16, 0.38, 9.0, 9.6, 9.9], "optB88-vdW": [-1.08, 0.3, 9.9, 10.3, 10.6], "RPBE": [-0.88, 0.7, 5.6, 6.7, 7.5], "bonds_at_the_saddle": "C–N 1.96 Å", "log10_prefactor": 12.9}, {"step": "iPr-amd* → CH3CH(CH2)NC(CH3)NCH(CH3)CH3* + H*", "rev-vdW-DF2": [0.22, 1.39, -0.7, 1.6, 3.2], "r²SCAN+rVV10": [0.3, 1.4, -0.8, 1.5, 3.1], "optB88-vdW": [0.13, 1.44, -1.3, 1.1, 2.8], "RPBE": [0.27, 1.53, -2.2, 0.3, 2.1], "bonds_at_the_saddle": "C–H 1.56 Å", "log10_prefactor": 13.8}], "CH3*": [{"step": "CH3* → CH2* + H*", "values": "as above"}, {"step": "CH3* → CH3(g)", "rev-vdW-DF2": [2.27, 2.27, -7.6, -3.6, -0.8], "r²SCAN+rVV10": [2.11, 2.11, -5.8, -2.1, 0.4], "optB88-vdW": [2.3, 2.3, -7.8, -3.8, -1.0], "RPBE": [1.95, 1.95, -4.1, -0.8, 1.6], "log10_prefactor": 16.4}]}, "the_precursor_alone": {"about": "One dose and purge of the precursor on the clean face at 400 °C, in rev-vdW-DF2's simulation.", "gases_given_off_less_taken_up_per_nm2": {"H2(g)": 13, "CH3CCH(g)": 7.6, "C2H2(g)": 2.9, "[Cu(iPr-amd)]2(g)": -2.6, "CH3CH(CH3)NCHCH3(g)": 2.3, "C2H4(g)": 0.0063}, "left_on_each_nm2": {"N*": 8.1, "CH*": 1.0, "Al*": 0.94, "C*": 0.33, "Cu*": 0.14, "CH2C(CH2)N*": 0.088}, "one_of_its_routes": "2 CuAl2(s) + [Cu(iPr-amd)]2(g) → 4 CuAl(s) + 2 CH3CH(CH3)NCHCH3(g) + 2 CH3CCH(g) + 2 H2(g) + 2 N*", "steps": [{"step": "[Cu(iPr-amd)]2(g) → 2 Cu(iPr-amd)*", "values": "as above"}, {"step": "Cu(iPr-amd)* → Cu* + iPr-amd*", "times": "2", "values": "as above"}, {"step": "iPr-amd* → CH3CH(CH3)NCCH3* + CH3CH(CH3)N*", "times": "2", "values": "as above"}, {"step": "CH3CH(CH3)N* → CH3C(CH3)N* + H*", "times": "2", "rev-vdW-DF2": [0.84, 1.02, 3.5, 5.2, 6.4], "r²SCAN+rVV10": [0.99, 1.01, 3.6, 5.3, 6.4], "optB88-vdW": [0.78, 1.02, 3.5, 5.1, 6.3], "RPBE": [0.93, 1.08, 2.9, 4.6, 5.9], "bonds_at_the_saddle": "C–H 1.85 Å", "log10_prefactor": 14.1}, {"step": "CH3C(CH3)N* → CH3C(CH2)N* + H*", "times": "2", "rev-vdW-DF2": [0.19, 0.97, 4.6, 6.2, 7.3], "r²SCAN+rVV10": [0.13, 1.07, 3.5, 5.3, 6.5], "optB88-vdW": [0.16, 0.98, 4.5, 6.1, 7.2], "RPBE": [0.19, 0.93, 5.1, 6.5, 7.6], "bonds_at_the_saddle": "C–H 1.51 Å", "log10_prefactor": 14.7}, {"step": "CH3C(CH2)N* → CH2C(CH2)N* + H*", "times": "2", "rev-vdW-DF2": [-0.14, 1.12, 2.2, 4.0, 5.3], "r²SCAN+rVV10": [-0.02, 1.37, -0.4, 1.8, 3.4], "optB88-vdW": [-0.3, 1.01, 3.4, 4.9, 6.1], "RPBE": [-0.09, 1.13, 2.1, 3.9, 5.2], "bonds_at_the_saddle": "C–H 1.76 Å", "log10_prefactor": 13.8}, {"step": "CH2C(CH2)N* → CH2C(CH)N* + H*", "times": "2", "rev-vdW-DF2": [1.1, 1.97, -6.0, -2.6, -0.3], "r²SCAN+rVV10": [1.25, 2.06, -6.9, -3.4, -0.9], "optB88-vdW": [1.02, 1.98, -6.1, -2.7, -0.4], "RPBE": [1.09, 2.09, -7.2, -3.6, -1.1], "bonds_at_the_saddle": "C–H 1.77 Å", "log10_prefactor": 14.7}, {"step": "CH3CH(CH3)NCCH3* + H* → CH3CH(CH3)NCHCH3*", "times": "2", "rev-vdW-DF2": [-0.77, 0.34, 9.2, 9.9, 10.4], "r²SCAN+rVV10": [-0.97, 0.19, 10.8, 11.2, 11.5], "optB88-vdW": [-0.7, 0.39, 8.7, 9.5, 10.0], "RPBE": [-0.62, 0.35, 9.1, 9.8, 10.3], "bonds_at_the_saddle": "C–H 1.74 Å", "log10_prefactor": 12.9}, {"step": "CH3CH(CH3)NCHCH3* → CH3CH(CH3)NCHCH3(g)", "times": "2", "rev-vdW-DF2": [2.15, 2.15, -3.4, 0.5, 3.2], "r²SCAN+rVV10": [2.39, 2.39, -5.9, -1.6, 1.4], "optB88-vdW": [2.25, 2.25, -4.5, -0.4, 2.4], "RPBE": [0.86, 0.86, 10.4, 11.9, 12.9], "log10_prefactor": 19.4}, {"step": "CH2C(CH)N* → CH2CCH* + N*", "times": "2", "rev-vdW-DF2": [-0.63, 1.37, -0.3, 2.2, 3.9], "r²SCAN+rVV10": [-0.68, 1.49, -1.6, 1.1, 3.0], "optB88-vdW": [-0.69, 1.35, -0.1, 2.3, 4.0], "RPBE": [-0.62, 1.37, -0.3, 2.2, 3.9], "bonds_at_the_saddle": "C–N 2.07 Å", "log10_prefactor": 14.2}, {"step": "CH2CCH* + H* → CH3CCH*", "times": "2", "rev-vdW-DF2": [-0.21, 0.93, 3.4, 5.1, 6.3], "r²SCAN+rVV10": [-0.37, 0.97, 2.9, 4.7, 5.9], "optB88-vdW": [-0.11, 1.0, 2.6, 4.5, 5.8], "RPBE": [-0.32, 0.93, 3.4, 5.1, 6.3], "bonds_at_the_saddle": "C–H 1.70 Å", "log10_prefactor": 13.2}, {"step": "CH3CCH* → CH3CCH(g)", "times": "2", "rev-vdW-DF2": [2.21, 2.21, -5.9, -1.9, 0.8], "r²SCAN+rVV10": [2.45, 2.45, -8.5, -4.1, -1.0], "optB88-vdW": [2.25, 2.25, -6.3, -2.3, 0.6], "RPBE": [1.58, 1.58, 0.8, 3.6, 5.5], "log10_prefactor": 17.5}, {"step": "2 H* → H2*", "times": "2", "rev-vdW-DF2": [0.13, 0.76, 5.3, 6.6, 7.6], "r²SCAN+rVV10": [0.1, 0.66, 6.5, 7.6, 8.4], "optB88-vdW": [0.22, 0.9, 3.9, 5.5, 6.6], "RPBE": [0.07, 0.81, 4.8, 6.2, 7.2], "bonds_at_the_saddle": "H–H 1.10 Å", "log10_prefactor": 13.3}, {"step": "H2* → H2(g)", "times": "2", "rev-vdW-DF2": [0.05, 0.05, 11.3, 11.2, 11.2], "r²SCAN+rVV10": [0.05, 0.05, 11.3, 11.3, 11.2], "optB88-vdW": [0.06, 0.06, 11.2, 11.1, 11.1], "RPBE": [-0.01, 0.0, 12.0, 11.8, 11.6], "log10_prefactor": 11.7}, {"step": "Cu* → Cu(s)", "times": "2", "values": "as above"}, {"step": "CuAl2(s) → CuAl(s) + Al*", "times": "2", "reaction_energy_eV": {"rev-vdW-DF2": 0.12, "r²SCAN+rVV10": 0.16, "optB88-vdW": 0.06, "RPBE": 0.08}}, {"step": "Cu(s) + Al* → CuAl(s)", "times": "2", "reaction_energy_eV": {"rev-vdW-DF2": -0.51, "r²SCAN+rVV10": -0.64, "optB88-vdW": -0.46, "RPBE": -0.46}}]}, "by_thermodynamics": {"about": "Each reactant's most favourable overall reaction by itself or with the film, whatever its rate, among the calculated solids and this network's gases, by rev-vdW-DF2's free energy at 300 °C.", "[Cu(iPr-amd)]2": {"reaction": "82/3 CuAl2(s) + [Cu(iPr-amd)]2(g) → 16/3 Al4C3(s) + 88/3 CuAl(s) + 4 AlN(s) + 17 H2(g)", "electronic energy, and free energy at 200, 300 and 400 °C with each gas at 1 bar, in eV": {"rev-vdW-DF2": [-14.04, -25.14, -26.61, -28.1], "r²SCAN+rVV10": [-17.19, -28.29, -29.75, -31.24], "optB88-vdW": [-18.0, -29.1, -30.56, -32.05], "RPBE": [-6.79, -17.88, -19.35, -20.84]}, "agreement": "The functionals agree on the sign at 300 °C, where they differ by up to 11.21 eV, or 42% of its mean size."}, "Al(CH3)3": {"reaction": "3 CuAl2(s) + Al(CH3)3(g) → Al4C3(s) + 3 CuAl(s) + 9/2 H2(g)", "electronic energy, and free energy at 200, 300 and 400 °C with each gas at 1 bar, in eV": {"rev-vdW-DF2": [-0.13, -2.18, -2.44, -2.7], "r²SCAN+rVV10": [-0.29, -2.34, -2.6, -2.87], "optB88-vdW": [-0.52, -2.57, -2.83, -3.1], "RPBE": [1.31, -0.74, -1.0, -1.27]}, "agreement": "The functionals agree on the sign at 300 °C, where they differ by up to 1.83 eV, or 83% of its mean size."}}, "decomposition_in_the_gas": {"method": "Single points in Gaussian bases in our DFT code, on PBE0-D3(BJ) structures, for the single steps that a search with the learned potential OrbMol-v2 found likeliest. Saddles have transition-state theory's rates, and bonds that break without one a ceiling, from rejoining at every collision. The rates are for 10 Pa of the vapour in 100 Pa of N2, and are forward ones alone, so less is lost where the products rejoin. Surfaces, chains and routes of several steps aren't counted, and can be far faster. Against 5 measured rates of silanes' and aluminium alkyls' eliminations at high pressure, the rates were off by a mean factor of 18.1 in ωB97M-V, 19.8 in PBE0-D3(BJ) and 86.0 in r²SCAN-D4. As free-energy barriers, in ωB97M-V, 8 differences between them of over 0.2 eV (0.68 on average) were 29% off, and 100% had the right sign. So ωB97M-V missed our pass mark (tenfold, with differences under 50% off and 85% right in sign). No transition metal's rate was checked, nor the slowing at low pressure. These rates aren't in the simulation.", "[Cu(iPr-amd)]2": {"fastest_at_400_°C": "Cu(iPr-amd) → CuH + CH3CH(CH3)NC(CH3)NC(CH3)CH3", "doubts": ["These are the rates of the route through single Cu(iPr-amd) alone, and neither the vapour's rate nor a ceiling on it: at 300 °C it's mostly oligomers, which may decompose far faster by themselves."], "log10 of the calculated channels' forward rate per second at 200, 300 and 400 °C": {"ωB97M-V": [-9.6, -4.2, -0.9], "PBE0-D3(BJ)": [-11.1, -5.0, -1.5], "r²SCAN-D4": [-12.3, -6.6, -3.1], "ωB97M(2)": [-13.4, -6.9, -2.8]}, "notes_on_the_results": {"doubts": ["The splitting of Cu2(iPr-amd)2 isn't counted as decomposition. In ωB97M-V, under 0.1% of the formula units in 10 Pa are single Cu(iPr-amd) at 100 °C, and under 0.1% at 400 °C. The total lacks their reactions with each other, and the oligomers' own channels."]}}, "Al(CH3)3": {"fastest_at_400_°C": "Al(CH3)3 → Al(CH3)2 + CH3", "log10 of a ceiling on the calculated channels' forward rate per second at 200, 300 and 400 °C": {"ωB97M-V": [-21.6, -14.8, -9.9], "PBE0-D3(BJ)": [-18.9, -12.6, -8.1], "r²SCAN-D4": [-17.6, -11.4, -7.1], "ωB97M(2)": [-21.1, -14.3, -9.6], "CCSD(T)": [-20.3, -13.7, -9.0]}}}}, "simulated_growth": {"about": "Simulated every 25 °C. Growth is the metal's atoms a nm² in the last cycle, and counts from 0.15. It's unlimited, as in chemical vapour deposition, if it's over 30 or if a dose of the precursor by itself still deposits over a quarter as much after 200 to 1,900 s of it, on the shared steps, which lack any traps or routes that this cycle's add. That deposit may then still be changing, by tenfold or more. What one reactant deposits otherwise is named at about that share, and etching is a net loss of the metal. Such rates assume an endless supply of gas. Self-limited growth needn't be saturated, since the cycle may clear the residues that stop a reactant by itself. A window is where growth is self-limited, the metal's share of the deposit is within 9 at.% of the film's, the precursor doesn't go on depositing with its residues, and no foreign solid is named. One is named only if it's favoured at the end of every dose (in unlimited growth, of the precursor's), among the elements and the incomplete set of compounds, nearly all binary, that were calculated. The face also has to hold over one atom a nm² of each of its foreign elements, even if only in whole ligands, so a solid may be favoured within a window too. Of several, the one that gains most for each of its atoms is named, though another may be more stable. All four functionals put every checked deposition from a halide, a carbonyl or RuO4 too far uphill, by about half of its enthalpy's mean size, so a lack of growth, or etching, may be false even where they agree.", "doubt": "As the precursor lands, a ligand already lets go of much of its hold on the metal, so its binding includes that, and its first barriers aren't those of the whole molecule. Whether a search finds such a form is partly chance, and can make similar precursors' binding differ by over 2 eV. The precursor's carbon has no sink in the model's main runs, so any that stays shuts the face, and limits the growth by assumption. A lack of deposition by the precursor alone, or a window's upper end, is therefore no sign that it's stable. In the other limit, if its carbon can also become graphite with no barrier, which may be too easy, the precursor alone still stops up to 650 °C in rev-vdW-DF2. Other residues, or fragments that don't reach bare C, can still shut the face, so that is no sign of stability either. Near or below the simulated amounts of N*, DFT's layers rebuild the face or react, so their saturation is unsure, and a real face may go on reacting.", "rev-vdW-DF2": {"outcomes": {"50 to 125 °C": "no growth of CuAl2, with solid AlN favoured", "150 to 300 °C": "no growth of CuAl2, with solid C favoured", "325 to 350 °C": "no growth of CuAl2, with solid AlN favoured; the co-reactant by itself, from the clean face, goes on depositing its own metal", "375 to 500 °C": "the cycles deposit an excess of the co-reactant's metal, with solid AlN favoured; the co-reactant by itself, from the clean face, goes on depositing its own metal", "525 to 625 °C": "the cycles deposit an excess of the co-reactant's metal, off the film's composition, with solid AlN favoured; the co-reactant by itself, from the clean face, goes on depositing its own metal", "650 °C": "the cycles deposit an excess of the co-reactant's metal, off the film's composition, with solid C favoured; the co-reactant by itself, from the clean face, goes on depositing its own metal"}, "°C": [100, 150, 200, 250, 300, 350, 400], "Cu in a cycle": [0, 0, 0, 0.027, 0.15, 0.013, 0], "Al in a cycle": [0, 0, 0, 0, 0.089, 0.37, 3.6], "Cu from the precursor alone, with no sink for its carbon": [0, 0, 0, 0, 0.011, 0, 0], "Cu from the precursor alone, if its residues can form solids, and its carbon graphite, with no barrier": [0, 0, 0, 0, 0.011, 0, 0], "atoms from Al(CH3)3 alone, in one dose after a long exposure of the clean face": [0, 0, 0, 0, 0.11, 1.3, 11], "still_changing_in_the_last_cycle": "300 to 350 °C", "earlier_cycles_that_did_grow_where_the_last_doesn't,_if_ten_or_more": {"275 °C": 22, "300 °C": 98, "325 °C": 74, "350 °C": 32}, "C left in broken ligands by its first dose": [13, 13, 12, 12, 12, 9.6, 1.8], "at_350_°C_where_the_cycles_give_no_growth": {"left_on_each_nm2": {"Al*": 11, "N*": 11, "CH*": 0.068}, "most_limiting_step": "None was confirmed. Making 2 CH* → C2H2* ten times faster both ways raises the growth a few cycles later from 0.011 to 0.33, the most of 17 tried that pile up no residue, but that gain fades. Over the last 20 of 200 more cycles the mean growth is 0.0026 with that haste, and 0.0025 without. No other step was followed so long."}}, "r²SCAN+rVV10": {"outcomes": {"50 to 125 °C": "no growth of CuAl2, with solid AlN favoured", "150 °C": "no growth of CuAl2, with solid C favoured", "175 to 200 °C": "no growth of CuAl2, with solid AlN favoured", "225 to 250 °C": "no growth of CuAl2, with solid C favoured", "275 °C": "no growth of CuAl2, with solid C favoured; the co-reactant by itself, from the clean face, goes on depositing its own metal", "300 °C": "no growth of CuAl2, with solid AlN favoured; the co-reactant by itself, from the clean face, goes on depositing its own metal", "325 to 350 °C": "growth, off the film's composition, with solid AlN favoured; the co-reactant by itself, from the clean face, goes on depositing its own metal", "375 to 650 °C": "the cycles deposit an excess of the co-reactant's metal, with solid AlN favoured; the co-reactant by itself, from the clean face, goes on depositing its own metal"}, "°C": [100, 150, 200, 250, 300, 350, 400], "Cu in a cycle": [0, 0, 0, 0, 0.0085, 0.3, 0], "Al in a cycle": [0, 0, 0, 0.028, 0.78, 8.7, 69], "Cu from the precursor alone, with no sink for its carbon": [0, 0, 0, 0, 0, 0.021, 0], "Cu from the precursor alone, if its residues can form solids, and its carbon graphite, with no barrier": [0, 0, 0, 0, 0, 0.022, 0], "atoms from Al(CH3)3 alone, in one dose after a long exposure of the clean face": [0, 0.0055, 0, 0.042, 0.79, 9.0, 72], "still_changing_in_the_last_cycle": "250 and 350 to 375 °C", "C left in broken ligands by its first dose": [14, 13, 13, 12, 12, 11, 7.9], "at_300_°C_where_the_cycles_give_no_growth": {"left_on_each_nm2": {"Al*": 7.3, "N*": 2.5, "CH2*": 2.0, "CH2C(CH2)N*": 1.6}, "most_limiting_step": "2 CH* → C2H2*, in the dose and purge of Al(CH3)3. Its barrier on the bare face is 2.12 eV. Made ten times faster both ways, it raises the growth a few cycles later from 0.0082 to 0.7, the most of 17 tried that pile up no residue. Over the last 20 of 200 more cycles the mean growth is 0.45 with that haste, and 0.011 without."}}, "optB88-vdW": {"outcomes": {"50 to 150 °C": "no growth of CuAl2, with solid AlN favoured", "175 to 300 °C": "no growth of CuAl2, with solid C favoured", "325 to 375 °C": "no growth of CuAl2, with solid AlN favoured; the co-reactant by itself, from the clean face, goes on depositing its own metal", "400 to 525 °C": "the cycles deposit an excess of the co-reactant's metal, with solid AlN favoured; the co-reactant by itself, from the clean face, goes on depositing its own metal", "550 to 650 °C": "the cycles deposit an excess of the co-reactant's metal, off the film's composition, with solid AlN favoured; the co-reactant by itself, from the clean face, goes on depositing its own metal"}, "°C": [100, 150, 200, 250, 300, 350, 400], "Cu in a cycle": [0, 0, 0, 0.027, 0.1, 0.025, 0], "Al in a cycle": [0, 0, 0, 0, 0.076, 0.27, 2.9], "Cu from the precursor alone, with no sink for its carbon": [0, 0, 0, 0, 0.011, 0, 0], "Cu from the precursor alone, if its residues can form solids, and its carbon graphite, with no barrier": [0, 0, 0, 0, 0.011, 0, 0], "atoms from Al(CH3)3 alone, in one dose after a long exposure of the clean face": [0, 0, 0, 0, 0.019, 0.65, 6.0], "still_changing_in_the_last_cycle": "300 to 350 and 500 to 525 °C", "earlier_cycles_that_did_grow_where_the_last_doesn't,_if_ten_or_more": {"275 °C": 24, "300 °C": 56, "325 °C": 80, "350 °C": 33, "375 °C": 14}, "C left in broken ligands by its first dose": [13, 13, 12, 12, 11, 9.1, 1.8], "at_375_°C_where_the_cycles_give_no_growth": {"left_on_each_nm2": {"Al*": 12, "N*": 11, "C*": 0.063}, "most_limiting_step": "None was confirmed. Making CHC* + H* → CH2C* ten times faster both ways raises the growth a few cycles later from 0.0036 to 0.085, the most of 20 tried that pile up no residue, but that gain fades. Over the last 20 of 200 more cycles the mean growth is 0.0012 with that haste, and 0.0012 without. No other step was followed so long."}}, "RPBE": {"outcomes": {"50 to 150 °C": "no growth of CuAl2, with solid AlN favoured", "175 to 225 °C": "no growth of CuAl2, with solid C favoured", "250 to 275 °C": "no growth of CuAl2, with solid AlN favoured", "300 °C": "no growth of CuAl2, with solid AlN favoured; the co-reactant by itself, from the clean face, goes on depositing its own metal", "325 °C": "no growth of CuAl2, with solid C favoured; the co-reactant by itself, from the clean face, goes on depositing its own metal", "350 to 650 °C": "the cycles deposit an excess of the co-reactant's metal, with solid AlN favoured; the co-reactant by itself, from the clean face, goes on depositing its own metal"}, "°C": [100, 150, 200, 250, 300, 350, 400], "Cu in a cycle": [0, 0, 0, 0, 0, 0, 0], "Al in a cycle": [0, 0, 0, 0.0097, 0.26, 1.6, 2.2], "Cu from the precursor alone, with no sink for its carbon": [0.0096, 0, 0, 0, 0.013, 0, 0], "Cu from the precursor alone, if its residues can form solids, and its carbon graphite, with no barrier": [0.0096, 0, 0, 0, 0.013, 0, 0], "atoms from Al(CH3)3 alone, in one dose after a long exposure of the clean face": [0, 0, 0, 0.024, 0.26, 1.6, 2.2], "C left in broken ligands by its first dose": [12, 11, 10, 10, 9.8, 7.8, 1.6], "at_325_°C_where_the_cycles_give_no_growth": {"left_on_each_nm2": {"Al*": 10, "N*": 8.7, "CH*": 1.0, "CH2C(CH2)N*": 0.062}, "most_limiting_step": "The face is still slowly filling with N, of which the doses remove less than they bring."}}, "rev-vdW-DF2, if every adsorbate crowds every other": {"50 to 200 °C": "no growth of CuAl2, with solid AlN favoured", "225 to 250 °C": "no growth of CuAl2, with solid C favoured", "275 to 300 °C": "no growth of CuAl2, with solid AlN favoured", "325 to 650 °C": "no growth of CuAl2, with solid AlN favoured; the co-reactant by itself, from the clean face, goes on depositing its own metal"}}, "one_simulated_cycle": {"about": "Cycle 100 of rev-vdW-DF2's simulation at 400 °C, on each nm². Only the largest amounts are given.", "doses": [{"dose": "[Cu(iPr-amd)]2", "gases_given_off_less_taken_up": {}, "left_after_its_purge": {"Al*": 11, "N*": 11}, "change_in_solids": {}}, {"dose": "Al(CH3)3", "gases_given_off_less_taken_up": {"CH3(g)": 11, "Al(CH3)3(g)": -3.6, "H2(g)": 0.12, "C2H2(g)": 0.062}, "left_after_its_purge": {"Al*": 11, "N*": 11}, "change_in_solids": {"Al(s)": 3.6}}]}, "simulated_window_up_to_400_°C": {"rev-vdW-DF2": "none", "r²SCAN+rVV10": "none", "optB88-vdW": "none", "RPBE": "none", "agreement": "No functional has one.", "rev-vdW-DF2, if every adsorbate crowds every other": "none"}}